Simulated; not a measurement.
{"formula": "Li5TaO5", "space_group": "C2/m", "property": "point defect", "of": {"defect": "Ta vacancy"}, "method": {"name": "r²SCAN supercell at one k-point, searched from several starting structures in PBEsol, corrected for its size, and set against HSE06's band edges", "program": "VASP 6.6.1, with our DFT code for the band edges and the permittivity, and pydefect 0.10.1 for the correction", "known_error": "This sort of defect wasn't checked systematically, but donors' levels deeper than 0.1 eV were 0.4 eV from measured ones on average, and anion vacancies' 0.6 eV; formation energies were 0.5 eV off for Schottky and Frenkel pairs, nearly all in halides, and a like calculation of neutral oxygen vacancies was 0.8 eV off."}, "notes": ["Charges from +3 to −5 were calculated, in a supercell of 88 atoms whose images lie 9.7 Å apart. There, at one mean-value k-point, away from Γ, VASP relaxed 83 defect structures with PBEsol, and then, with r²SCAN, the best at each charge that the defect held. A relaxation stops, often at its first step in the second functional, once it is predicted to gain under 4 meV more in the first or 8 meV in the second, and that gain is counted. One that runs out of steps may have up to 50 meV left. The size correction (after Kumagai and Oba) uses a static permittivity of 12 to 33 by axis.", "The remaining notes are on the crystal's structure and ground state.", "In a wide-gap oxide of Ti, V, Nb, Ta, Mo or W, the gap in r²SCAN is typically 0 to 15% below the measured edge of absorption, by our tests."], "caution": "Some of these results are doubtful; see the notes after them.", "values": {"host_band_gap_eV": 5.37, "stable_charges": [0, -2, -3, -4, -5], "further_charges_may_be_stable": true, "transition_levels": [{"charges": "0/-2", "above_valence_band_eV": 1.98, "below_conduction_band_eV": 3.39}, {"charges": "-2/-3", "above_valence_band_eV": 2.73, "below_conduction_band_eV": 2.64}, {"charges": "-3/-4", "above_valence_band_eV": 3.34, "below_conduction_band_eV": 2.02}, {"charges": "-4/-5", "above_valence_band_eV": 3.79, "below_conduction_band_eV": 1.58}], "formation_energy_with_fermi_level_at_valence_band_top_eV": {"0": 5.39, "-1": 7.39, "-2": 9.35, "-3": 12.07, "-4": 15.42, "-5": 19.2}, "formation_energy_with_fermi_level_in_mid_gap_eV": 3.98, "growth_for_these_energies": {"favours_the_defect": "most", "chemical_potentials_from_elements_at_0_K_eV": {"Ta": -10.21}, "in_equilibrium_with": ["O₂ gas at 1000 K and 1 bar", "solid Li₂O from the Materials Project", "solid Li₈Ta₂O₉ (structure by analogy)"]}, "opposite_growth": {"chemical_potentials_from_elements_at_0_K_eV": {"Ta": 0.0}, "in_equilibrium_with": ["elemental Ta"], "adds_to_formation_energy_eV": 10.21}, "unpaired_electrons": {"0": 1, "-2": 1, "-3": 0, "-4": 1, "-5": 0}, "capture_of_a_carrier": {"charge_before": -3, "captures": "hole", "zero_phonon_line_eV": 2.73, "relaxation_energy_eV": 1.06, "mean_phonon_energy_meV": 63, "huang_rhys_factor": 16.8, "classical_barrier_to_nonradiative_capture_eV": 0.66, "emission_peak_if_radiative_eV": 1.67, "emission_width_at_300_K_eV": 0.66}}, "structure": {"cell": {"a": 9.709, "b": 3.993, "c": 5.794, "beta": 108.64}, "sites": [["Li", "2a", 0, 0, 0], ["Li", "4i", 0.2856, 0, 0.1535], ["Li", "4i", 0.3081, 0, 0.6393], ["Ta", "2c", 0, 0, 0.5], ["O", "2d", 0, 0.5, 0.5], ["O", "4i", 0.1459, 0, 0.3265], ["O", "4i", 0.1569, 0, 0.8177]], "relaxed_in": "r²SCAN", "starting_structure": "a calculated one from the Materials Project"}, "ground_state": {"method": "r²SCAN", "program": "our DFT code", "energy_above_hull_meV_per_atom": 4, "magnetic_order": "none"}, "notes_on_the_results": {"notes": ["Aligned by the mean electrostatic potential, HSE06's valence-band top lies 0.76 eV below r²SCAN's, and its conduction-band bottom 0.30 eV above r²SCAN's, whose gap is 4.31 eV with the supercell's settings. These values leave out spin–orbit coupling, which narrows the ground state's gap by 0.05 eV. Unless it is said below, a deep level stays put while those edges move, so its depth changes by that edge's shift.", "The level (0/−2) takes more than one electron at once, but there the charge −1 lies 0.03 eV higher, so near that a negative U isn't shown.", "At a charge of −5, one Li atom nearby moves 2.7 Å, into the empty site, and then has 5 O at 1.99 to 2.24 Å. At a charge of −4, with one unpaired electron and 90% of the atoms' spin on two O, one Li atom nearby moves 2.9 Å, into the empty site, and then has 6 O at 2.05 to 2.17 Å. At a charge of −3, one Li atom nearby moves 3.1 Å, into the empty site, and then has 5 O at 1.99 to 2.31 Å, and two O have formed a bond of 1.52 Å. At a charge of −2, with one unpaired electron and 91% of the atoms' spin on two O, one Li atom nearby moves 3.1 Å, into the empty site, and then has 5 O at 1.92 to 2.23 Å, and two O have formed a bond of 1.51 Å. At a charge of 0, with one unpaired electron and 70% of the atoms' spin on two O, one Li atom nearby moves 2.9 Å, into the empty site, and then has 6 O at 1.87 to 2.14 Å, and 4 atoms have between them formed 2 O–O bonds of 1.40 to 1.55 Å.", "At a charge of −1 it or the atoms near it can rearrange, but the best such structure that was found misses being stable by 0.03 eV where it comes nearest: one Li atom nearby moves 2.9 Å, into the empty site, and then has 4 O at 1.82 to 2.11 Å, and 4 atoms have between them formed 2 O–O bonds of 1.52 Å.", "These energies put the crystal 4 meV per atom above its competing phases of other formulas, which is within the functional's error, so it is taken as level with them, which narrows the chemical potentials' range or fixes them.", "At a charge of −3 the defect can capture a hole from the valence-band top, which frees 2.73 eV. The atoms then move, by 2.1 amu^½ Å in mass-weighted distance, and give 1.06 eV to phonons, so the emission peaks at 1.67 eV. Of that relaxation, 0.54 eV is the correction for the cell's size, mostly for the ions' polarisation beyond it. The motion and its forces are only those within the cell. By the forces that set off that motion, the phonons' mean energy is 63 meV, and so the Huang–Rhys factor is 17. That makes the band 0.61 eV wide at half its height in the cold, and 0.66 eV at 300 K. The two states' parabolas cross 0.66 eV up, which is the classical barrier to capture without light. Any error in HSE06's gap passes into these energies. Stiff modes rule the phonons' mean energy, so the Huang–Rhys factor is a lower bound. The hole is taken from its band's edge, though by this method it first traps itself in this crystal, by 0.81 eV, which would lower the zero-phonon line by as much. In our tests in GaN, this method's emission peaks were 0.15 to 0.9 eV too low.", "At a charge of −3 or above, the vacancy's holes can bond the anions around it in many ways. So further starting structures brought those anions together, or moved one towards the empty site. The most promising new structures, if any, were also relaxed in r²SCAN, and count where it finds them clearly lower. A still lower one isn't ruled out. At a charge of −5 the correction for the cell's size is 4.8 eV. It takes the charge as a point, and hasn't been tested here at so high a charge, so what rests on that state is less sure than usual.", "At a charge of +2, but for the move of the valence-band top to HSE06's, holes are bound hardly more deeply than in the perfect crystal, if at all, and may lie on the host. So that charge isn't counted. With the Fermi level at the conduction-band bottom, Li on Ta's site and a distant vacancy of Li together cost 2.2 eV less, so there this vacancy may turn into such a pair. Whether a charge more positive than 0 is stable isn't known, since that turns on an energy that this method can't give.", "These numbers aren't settled, and are only for information. With the Fermi level at the valence-band top, the formation energy came out at 2.63 eV at a charge of +3, 3.54 eV at +2 and 5.18 eV at +1. Counted from the valence-band top, the runs put the level (+3/+2) at 0.92 eV and the level (+2/0) at 0.92 eV.", "O₂ is taken as no richer than at 1000 K and 1 bar, and all else is at 0 K. With the Fermi level less than 1.53 eV below the conduction-band bottom its energy is below zero, so it would form until it had pushed the Fermi level back.", "The size correction reaches 4.8 eV, so the energy at a charge of −3, −4 and −5 is less sure. At a charge of −5, −4, −3, −2 and 0 it has in effect become Li on Ta's site beside a vacancy of Li. No barrier to that change was calculated, so a plain vacancy may persist, with other levels. Only the nearest neighbours are listed, so longer bonds may be left out. In such a compound of Ta, HSE06's gap may be too wide as well as too narrow, and the levels' depths err with it. The edges' error also passes into the formation energies of charged states, and of those with a shallow or localised carrier.", "The remaining notes are on the crystal's structure and ground state.", "Learned potentials relaxed some other structures of this formula and put them higher, and DFT didn't calculate them, so one may still be lower."]}, "run_times": {"this_property": ["Our DFT code, r²SCAN single point (11 atoms, 100 k-points): 6 s on 4 vCPUs (AMD EPYC).", "Our DFT code, HSE06 single point with band energies (11 atoms, 50 k-points, bands at 5 k-points): 25 s on 16 vCPUs (AMD EPYC).", "Our DFT code, r²SCAN single point with band energies (11 atoms, 240 k-points, bands at 4 k-points): 8 s on 4 vCPUs (AMD EPYC).", "Our DFT code, r²SCAN DFPT Γ-point phonons, permittivity and Born charges with their ground state (11 atoms, 100 k-points, further k-points of its own for the field's response): 19 s on 16 vCPUs (AMD EPYC).", "pydefect, finite-size charge corrections, 99 runs: 2 to 4 s each on 4 vCPUs, summing to 4.0 min.", "Its runs, timed or not, include those on the perfect crystal, and any on an element, but not those behind its hull of competing phases."]}}